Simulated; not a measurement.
{"formula": "Ba3Zn3Al", "space_group": "C2/m", "property": "orbital make-up of the electronic states", "method": {"name": "r²SCAN, with Löwdin's projections of the states", "program": "our DFT code", "known_error": "In our tests on 61 crystals, our DFT code and VASP agreed within 0.05 eV on a centre and 1 point on a share nine times in ten, but another choice of orbitals often changes a share by 10 to 60% of itself, and typically moves a centre by 0.1 eV, or by 0.3 for an early metal's d and 0.7 for a metal's p."}, "notes": ["Our DFT code projects the states on free atoms' orbitals, made orthogonal by Löwdin's method, and our own script averages over energy, so counts and shares are approximate.", "A shell's centre is the mean energy of the middle 80% of its filled states, over all its element's atoms, and its marks are the means around their 10% and 90% points. Its count includes its share of the bonds, so a formally empty shell has one too.", "In our tests against measurement (in arXiv:1505.05245 and arXiv:2007.11150), r²SCAN put the d states of Zn and Cd 1.6 to 3.2 eV too high.", "Energies are from the Fermi level, and states are counted down to −17 eV. A shell may have gaps between its marks, so its centre is a mean and needn't be a level. Weight in a distant band can pull a mark far out, and the centre too.", "Densities of states are of both spins, and are converged to about 5%, except beside narrow peaks and in dips. Those at the Fermi level are averaged over about 0.1 eV, so beside a steep edge they take in its tail.", "The rest of the states lies in shells that aren't named, such as most elements' outer s, or in no orbital, as between the atoms. Most metals' empty p shells aren't projected on, so their neighbours' counts and shares take in part of that weight.", "The empty d shell of Ba is projected on for the shares, and not for the counts.", "The d shell of Ba is wide enough to take in part of the neighbours' states, so its weight at the Fermi level can be too high.", "These states are calculated without spin–orbit coupling, which would split Ba 5p."], "values": {"filled_shells": {"Ba 5p": {"electrons_per_atom": 6.0, "centre_eV": -14.22, "lower_mark_eV": -14.5, "upper_mark_eV": -13.9}, "Zn 3d": {"electrons_per_atom": 10.0, "centre_eV": -7.26, "lower_mark_eV": -7.5, "upper_mark_eV": -7.1}, "Al 3p": {"electrons_per_atom": 3.5, "centre_eV": -1.68, "lower_mark_eV": -5.7, "upper_mark_eV": -0.2}}, "states_at_the_fermi_level_per_eV_per_atom": 0.74, "mean_states_per_eV_per_atom_in_ranges_from_the_fermi_level": {"−1.5 to 0 eV": 0.63, "−0.3 to 0 eV": 0.84, "0 to 0.3 eV": 0.89, "0 to 1.5 eV": 0.85}, "shares_at_the_fermi_level_percent": {"Ba 5d": 55, "Al 3p": 19, "the rest": 26}, "states_at_the_fermi_level_per_eV_per_atom_of_its_element": {"Ba 5d": 0.95, "Zn 3d": 0.008, "Al 3p": 0.97}}, "structure": {"cell": {"a": 12.361, "b": 4.761, "c": 16.354, "beta": 110.57}, "sites": [["Ba", "4i", 0.0338, 0, 0.3949], ["Ba", "4i", 0.0991, 0, 0.9214], ["Ba", "4i", 0.2714, 0, 0.238], ["Zn", "4i", 0.3275, 0, 0.4582], ["Zn", "4i", 0.4064, 0, 0.9191], ["Zn", "4i", 0.4242, 0, 0.7615], ["Al", "4i", 0.2584, 0, 0.6052]], "relaxed_in": "r²SCAN", "starting_structure": "a guess, made by putting other elements into a known structure and scaling its cell"}, "ground_state": {"method": "r²SCAN", "program": "our DFT code", "energy_above_hull_meV_per_atom": 42, "magnetic_order": "none"}, "notes_on_the_results": {"notes": ["Within 1.5 eV of the Fermi level the density of states, per eV and atom and averaged over about 0.1 eV, is highest (1.20) at +0.90 eV. It stays above half of that from −0.83 to +1.48 eV. Within 1.5 eV of the Fermi level it is lowest (0.39) at the lower end of that range.", "The remaining notes are on the crystal's structure and ground state.", "Another structure of this formula, one from Alexandria in space group Cmcm, lies 19 meV per atom below the crystal."]}, "run_times": {"this_property": ["Our DFT code, r²SCAN single point with density of states, 2 runs (14 atoms, 8×8×8 k-mesh, 15×15×15 k-mesh for the density of states): 3.4 to 5.1 min each on 16 vCPUs.", "Of these, the runs added for the analysis of the shells (methods run: r²SCAN) used 81 vCPU-minutes.", "Of these, the runs added for the analysis of the Fermi level (methods run: r²SCAN) used 54 vCPU-minutes.", "A calculation may also rest on runs that weren't added for it."]}}